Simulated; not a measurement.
{"material": "amorphous SiO₂/largely crystalline HfO₂ with an oxide layer of 75% Eu and 25% Pr", "family": "dipole layers between amorphous silica and largely crystalline hafnia", "design": {"dopant": "Eu", "codopant": "Pr", "share": 25}, "added_cations_1e14_per_cm2": {"Eu": 5.44, "Pr": 1.81}, "method": "Learned potentials made this structure. NEP89 quenched the two films, and PET-MAD relaxed them, and then, with every mass set to 25 u, melted the middle of the stack at 5000 K, held it at 3200 K for 4.5 ps, cooled it to 1400 K in 9 ps and then to 100 K, and relaxed it. r²SCAN in VASP at 420 eV (PAW, Γ point, dipole correction) then relaxed it for up to 12 steps, towards 0.12 eV/Å. Atoms tagged 0 stayed where the potentials put them, and those tagged 2 moved as one body. A threshold shift is the vacuum step of a blank, which is the same stack with a layer of HfO₂, less this stack's. The learned potential is poor for open 4f shells, so it melted Y in place of Eu, and only the DFT relaxation tells the two apart. There Eu is trivalent, with its 4f electrons held in the core, so their levels are left out of the gap. The learned potential is poor for open 4f shells, so it melted La in place of Pr, and only the DFT relaxation tells the two apart. There Pr is trivalent, with its 4f electrons held in the core, so their levels are left out of the gap. Our DFT code has no PAW file of Eu, Gd or Yb with 4f in the core, so VASP calculated these cells. The undoped ones are our DFT code's.", "check_against_measurements": "This method missed its check: for six elements, differences between mean shifts were 0.32 V off, where 0.25 was allowed and predicting no change gives 0.44. That supports a large change's direction, and not its size. The other quantities are unchecked. No measured shift was compared for Eu. No measured shift was compared for Pr.", "limits": "There is no silicon channel, gate metal or fixed charge, and the layer was put at the interface by hand. The potentials have no explicit long-range electrostatics. PET-MAD's energies favour large dipoles more than r²SCAN's do, so it probably exaggerates differences between layers. The slab's free faces can set its gap. The melt's height is fixed by an assumed volume for each oxide, which the added thickness mostly repeats.", "note": "This is one small glass. Its step scatters from glass to glass by 0.6 to 1.2 V, depending on the layer, so only the mean of many is a prediction. A state's shares are of its weight inside VASP's PAW spheres, and another division would give other shares.", "caution": "Some of these results are doubtful; see the notes after them.", "zero_of_the_shifts": "The blank only adds HfO₂ to HfO₂, which should shift nothing, yet its vacuum step lies 0.26 ± 0.05 V from that of the stack with no layer, for an unknown cause. So the zero of these shifts is unsure by about that much, and those from the blank were mostly more negative than the measured ones.", "threshold_shift_of_all_cells_V": {"mean": -0.383, "standard_error": 0.066, "cells": 128, "mean_from_the_stack_with_no_layer": -0.118}, "r2SCAN": {"vacuum_step_hafnia_less_silica_eV": -0.73, "slab_gap_eV": 4.572, "highest_filled_state_shares": {"O": 0.86, "Si": 0.0, "Hf": 0.06, "Eu": 0.09, "Pr": 0.0}, "lowest_empty_state_shares": {"O": 0.16, "Si": 0.01, "Hf": 0.8, "Eu": 0.03, "Pr": 0.0}, "threshold_shift_V": 0.276, "largest_force_left_eV_per_angstrom": 0.1, "dopants": {"Eu": {"effective_coordination_number": 5.59, "oxygen_bond_angstrom": 2.318, "share_of_its_oxygens_on_Si": 0.37, "share_of_its_oxygens_on_Hf": 0.67}, "Pr": {"effective_coordination_number": 5.25, "oxygen_bond_angstrom": 2.393, "share_of_its_oxygens_on_Si": 0.8, "share_of_its_oxygens_on_Hf": 0.3}}, "Si_O_Si_bridges": 39, "oxygens_on_one_Si": 18, "O_O_bonds": 0}, "structure_from_the_learned_potentials": {"cell_angstrom": [10.5, 10.5, 30.0], "elements": "O O Si Si Si O O O Si O O Si O O Si O Si O Si Si O O O O O Si O Si O O O O Si O Si Si O O Si O O O O Si O O O O O O Si O O Si O O O O O O Si O Si O Si Si O O O Si Si O O O O O O O Hf O O Hf O Hf O Hf Hf O Hf O Hf Hf O O Hf O O O Hf O O O O O O Hf O O Hf O O Hf O O Hf O Hf O Hf O Hf Hf Hf O Hf O Hf O O O Hf O O O O O O O O O Hf O O Hf Eu O Eu O Eu O O O Eu O Eu O O Eu O O O Pr O Pr", "tags": "11100011100110011011101000011110000000100010011110101111001111101011100022111121112122111221121122212221122111211111211112212211121212112211111211111111111111111111", "positions_angstrom": [[4.171, 7.749, 16.861], [9.003, 1.572, 10.688], [1.208, 7.016, 11.083], [5.177, 0.056, 7.052], [10.236, 8.836, 7.438], [8.065, 0.122, 8.751], [3.814, 1.088, 10.374], [2.309, 8.18, 11.11], [0.191, 8.63, 15.578], [1.141, 4.42, 7.831], [4.697, 5.555, 5.871], [1.999, 0.394, 14.169], [10.01, 3.6, 12.384], [2.021, 5.082, 5.467], [1.091, 3.98, 6.265], [1.352, 6.004, 12.349], [5.566, 7.072, 17.39], [6.965, 6.523, 7.015], [7.998, 0.352, 10.323], [4.462, 4.124, 9.256], [1.084, 6.31, 9.621], [5.476, 10.496, 8.615], [8.355, 7.118, 9.387], [4.266, 1.364, 6.653], [8.49, 2.088, 7.022], [3.159, 6.142, 5.997], [2.283, 10.496, 5.681], [5.081, 0.109, 10.203], [1.141, 1.677, 13.65], [1.686, 2.583, 10.341], [5.085, 3.644, 10.628], [9.384, 10.019, 6.642], [2.674, 8.983, 6.195], [4.204, 9.258, 6.772], [2.622, 1.268, 6.665], [8.585, 3.684, 6.678], [8.774, 4.814, 7.859], [2.877, 6.382, 7.584], [2.758, 1.88, 9.43], [6.706, 0.15, 6.446], [2.934, 7.616, 5.313], [1.292, 8.655, 7.026], [9.342, 8.402, 14.687], [8.154, 0.487, 7.173], [1.854, 2.555, 6.086], [8.398, 9.393, 10.929], [3.237, 5.09, 9.723], [5.6, 5.4, 17.364], [3.676, 2.928, 8.561], [9.471, 7.399, 7.245], [6.012, 3.69, 11.917], [7.084, 4.106, 6.088], [7.887, 6.612, 13.462], [8.803, 2.689, 11.845], [6.486, 0.674, 10.83], [3.312, 4.088, 14.13], [10.009, 3.853, 5.832], [5.543, 4.683, 8.235], [3.917, 7.872, 13.226], [10.192, 7.631, 11.275], [9.276, 8.309, 10.09], [6.908, 7.871, 16.983], [3.404, 8.883, 12.116], [2.164, 1.002, 8.225], [6.691, 5.612, 13.883], [2.068, 5.464, 8.648], [2.639, 10.13, 12.877], [4.633, 9.337, 11.109], [5.585, 2.471, 12.862], [8.352, 6.4, 7.877], [6.032, 5.204, 6.761], [10.206, 9.215, 9.018], [9.474, 3.306, 23.042], [1.968, 10.166, 22.424], [10.096, 1.699, 21.259], [7.896, 10.388, 17.685], [8.071, 2.109, 15.87], [5.176, 7.268, 19.032], [3.411, 8.567, 22.872], [2.728, 4.543, 16.71], [4.836, 3.527, 19.935], [8.953, 8.93, 18.621], [10.053, 8.65, 24.687], [5.882, 3.731, 21.555], [1.999, 1.572, 24.348], [3.18, 1.53, 22.686], [3.401, 8.64, 18.874], [0.037, 8.517, 20.201], [6.73, 1.732, 14.295], [4.228, 3.348, 22.838], [8.786, 1.387, 22.838], [0.64, 10.476, 20.69], [2.142, 10.27, 19.176], [6.91, 4.722, 23.583], [6.004, 0.026, 21.823], [1.97, 3.216, 18.95], [9.865, 7.0, 22.801], [7.312, 7.713, 24.613], [6.036, 6.586, 23.662], [3.2, 8.308, 20.862], [9.979, 10.141, 22.547], [1.604, 3.522, 22.549], [2.08, 8.618, 24.502], [7.612, 4.615, 20.921], [6.325, 10.441, 14.978], [0.726, 6.893, 24.262], [1.822, 6.782, 22.563], [2.067, 1.659, 20.926], [8.822, 5.176, 19.386], [5.156, 5.755, 21.739], [1.992, 4.997, 24.571], [3.422, 1.446, 19.315], [9.747, 3.273, 19.129], [7.102, 2.532, 18.133], [9.013, 1.704, 17.901], [8.036, 7.116, 19.439], [8.819, 5.21, 22.803], [9.82, 0.255, 19.138], [0.805, 3.351, 20.602], [3.136, 1.044, 15.123], [1.151, 6.731, 20.41], [3.123, 5.143, 22.863], [0.611, 3.355, 24.243], [4.078, 2.188, 17.609], [8.482, 8.51, 23.208], [9.995, 1.39, 24.53], [3.53, 2.901, 15.73], [10.178, 5.127, 21.107], [1.071, 7.313, 15.188], [7.479, 10.303, 23.206], [6.363, 7.422, 20.66], [10.015, 5.18, 24.583], [0.044, 2.272, 16.726], [5.496, 8.358, 22.425], [7.58, 6.924, 22.204], [6.959, 1.926, 21.956], [4.041, 6.733, 23.924], [4.407, 10.491, 23.11], [8.39, 1.769, 13.157], [0.116, 5.904, 18.823], [6.952, 3.959, 16.696], [2.408, 5.074, 20.788], [4.566, 1.155, 20.955], [0.787, 10.24, 24.136], [5.915, 0.749, 17.202], [7.325, 4.306, 14.645], [0.552, 4.381, 17.219], [4.645, 10.26, 18.619], [10.065, 6.304, 13.755], [5.529, 2.672, 15.682], [5.793, 6.534, 14.868], [2.388, 6.904, 18.81], [7.156, 8.37, 14.864], [6.996, 9.331, 20.5], [3.583, 4.862, 18.818], [1.021, 9.946, 15.088], [7.56, 3.643, 11.45], [9.915, 2.619, 14.635], [8.564, 4.844, 17.374], [0.075, 4.629, 15.028], [10.204, 8.654, 17.135], [3.298, 6.428, 14.843], [5.772, 5.12, 12.64], [1.937, 3.581, 12.288]]}, "structure_after_r2SCAN": {"cell_angstrom": [10.5, 10.5, 30.0], "elements": "O O Si Si Si O O O Si O O Si O O Si O Si O Si Si O O O O O Si O Si O O O O Si O Si Si O O Si O O O O Si O O O O O O Si O O Si O O O O O O Si O Si O Si Si O O O Si Si O O O O O O O Hf O O Hf O Hf O Hf Hf O Hf O Hf Hf O O Hf O O O Hf O O O O O O Hf O O Hf O O Hf O O Hf O Hf O Hf O Hf Hf Hf O Hf O Hf O O O Hf O O O O O O O O O Hf O O Hf Eu O Eu O Eu O O O Eu O Eu O O Eu O O O Pr O Pr", "tags": "11100011100110011011101000011110000000100010011110101111001111101011100022111121112122111221121122212221122111211111211112212211121212112211111211111111111111111111", "positions_angstrom": [[4.306, 7.649, 16.974], [9.082, 1.49, 10.739], [1.262, 7.037, 11.09], [5.177, 0.056, 7.052], [10.236, 8.836, 7.438], [8.065, 0.122, 8.751], [3.816, 1.021, 10.388], [2.368, 8.191, 11.206], [0.354, 8.66, 15.686], [1.141, 4.42, 7.831], [4.697, 5.555, 5.871], [2.175, 0.404, 14.253], [10.108, 3.542, 12.412], [2.021, 5.082, 5.467], [1.091, 3.98, 6.265], [1.41, 5.97, 12.312], [5.733, 7.074, 17.532], [6.965, 6.523, 7.015], [8.025, 0.332, 10.327], [4.489, 4.106, 9.284], [1.133, 6.369, 9.609], [5.476, 10.496, 8.615], [8.377, 7.1, 9.395], [4.266, 1.364, 6.653], [8.49, 2.088, 7.022], [3.159, 6.142, 5.997], [2.283, 10.496, 5.681], [5.112, 0.083, 10.214], [1.344, 1.682, 13.676], [1.754, 2.596, 10.389], [5.138, 3.681, 10.667], [9.384, 10.019, 6.642], [2.674, 8.983, 6.195], [4.204, 9.258, 6.772], [2.622, 1.268, 6.665], [8.585, 3.684, 6.678], [8.774, 4.814, 7.859], [2.877, 6.382, 7.584], [2.779, 1.852, 9.459], [6.706, 0.15, 6.446], [2.934, 7.616, 5.313], [1.292, 8.655, 7.026], [9.489, 8.401, 14.821], [8.154, 0.487, 7.173], [1.854, 2.555, 6.086], [8.393, 9.362, 10.925], [3.237, 5.054, 9.712], [5.863, 5.412, 17.545], [3.744, 2.874, 8.606], [9.471, 7.399, 7.245], [6.111, 3.655, 11.931], [7.084, 4.106, 6.088], [7.996, 6.6, 13.528], [8.895, 2.629, 11.88], [6.514, 0.684, 10.813], [3.405, 4.082, 14.216], [10.009, 3.853, 5.832], [5.543, 4.683, 8.235], [4.062, 7.795, 13.266], [10.246, 7.653, 11.277], [9.297, 8.295, 10.096], [7.016, 7.928, 17.066], [3.525, 8.835, 12.191], [2.164, 1.002, 8.225], [6.841, 5.552, 13.951], [2.068, 5.464, 8.648], [2.833, 10.088, 13.011], [4.709, 9.305, 11.136], [5.708, 2.445, 12.905], [8.352, 6.4, 7.877], [6.032, 5.204, 6.761], [10.206, 9.215, 9.018], [9.688, 3.363, 23.161], [2.182, 10.224, 22.542], [10.318, 1.755, 21.393], [8.13, 10.414, 17.832], [8.178, 2.091, 15.979], [5.368, 7.32, 19.167], [3.625, 8.624, 22.991], [2.96, 4.593, 16.797], [5.043, 3.531, 20.112], [9.196, 8.98, 18.78], [10.267, 8.708, 24.806], [6.107, 3.779, 21.712], [2.213, 1.629, 24.467], [3.394, 1.588, 22.804], [3.568, 8.681, 19.038], [0.237, 8.569, 20.357], [6.843, 1.787, 14.381], [4.442, 3.406, 22.957], [9.0, 1.445, 22.956], [0.845, 10.536, 20.833], [2.328, 10.308, 19.345], [7.124, 4.78, 23.702], [6.209, 0.072, 21.963], [2.148, 3.269, 19.08], [10.079, 7.058, 22.92], [7.526, 7.771, 24.732], [6.25, 6.644, 23.781], [3.521, 8.422, 21.005], [10.193, 10.199, 22.666], [1.818, 3.58, 22.668], [2.294, 8.676, 24.621], [7.811, 4.675, 21.046], [6.45, 10.494, 15.041], [0.94, 6.95, 24.381], [2.037, 6.84, 22.682], [2.282, 1.727, 21.048], [8.99, 5.206, 19.488], [5.37, 5.805, 21.872], [2.206, 5.055, 24.69], [3.625, 1.477, 19.443], [9.93, 3.32, 19.266], [7.303, 2.588, 18.23], [9.197, 1.734, 18.054], [8.229, 7.163, 19.569], [9.033, 5.268, 22.922], [10.023, 0.305, 19.298], [1.006, 3.396, 20.733], [3.28, 1.063, 15.248], [1.272, 6.743, 20.562], [3.337, 5.2, 22.982], [0.825, 3.412, 24.362], [4.222, 2.229, 17.718], [8.696, 8.567, 23.327], [10.209, 1.447, 24.649], [3.69, 2.929, 15.824], [10.354, 5.165, 21.222], [1.261, 7.356, 15.291], [7.693, 10.361, 23.325], [6.57, 7.48, 20.79], [10.229, 5.238, 24.702], [0.185, 2.282, 16.865], [5.71, 8.416, 22.544], [7.79, 6.987, 22.333], [7.16, 1.979, 22.093], [4.255, 6.791, 24.042], [4.621, 10.548, 23.229], [8.471, 1.746, 13.216], [0.256, 5.975, 18.96], [7.152, 3.979, 16.778], [2.574, 5.129, 20.925], [4.762, 1.163, 21.077], [1.001, 10.297, 24.255], [6.111, 0.75, 17.284], [7.541, 4.258, 14.697], [0.746, 4.436, 17.328], [4.796, 10.288, 18.736], [10.203, 6.319, 13.832], [5.673, 2.766, 15.765], [5.925, 6.398, 14.99], [2.529, 6.984, 19.014], [7.249, 8.376, 14.917], [7.21, 9.381, 20.641], [3.812, 4.923, 18.958], [1.132, 10.005, 15.163], [7.649, 3.559, 11.428], [10.056, 2.574, 14.721], [8.749, 4.869, 17.47], [0.29, 4.609, 15.072], [10.403, 8.711, 17.256], [3.469, 6.393, 14.968], [5.941, 5.074, 12.694], [1.99, 3.608, 12.353]]}, "notes_on_the_results": {"known_limit": "Where our DFT code holds a lanthanide's 4f shell in the core, it uses pslibrary's PAW files with an added f projector. That projector was set by agreement with VASP, so a repeat in VASP isn't wholly independent. "}, "run_times": ["melt and quench of 2 cells with the learned potential PET-MAD, 64 runs (164 atoms): 2,054 to 5,279 s each on 4 vCPUs (AMD EPYC, Intel Xeon).", "r²SCAN relaxation in VASP, 128 runs (164 atoms): 1,186 to 5,922 s each on 16 vCPUs (AMD EPYC, Intel Xeon).", "HSE06 single point in VASP, 4 runs (164 atoms): 1,214 to 2,394 s each on 16 vCPUs (AMD EPYC)."]}